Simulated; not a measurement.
{"material": "amorphous Sc₀.₈Zr₀.₂O₁.₆ on GaN", "family": "amorphous insulators on GaN and silicon carbide", "design": {"channel": "GaN", "host": "Sc", "guest": "Zr", "share": 0.2, "nitrogen": 0}, "what": "one cell of amorphous Sc₀.₈Zr₀.₂O₁.₆", "formula": "Sc32Zr8O64", "method": "Quenched from the melt with the learned potential PET-MAD, which also gave the vibrations, and relaxed with its cell in r²SCAN (our DFT code). The gap with vibrations is from one snapshot, so its difference from the gap at rest is noisy. A gap is at Γ. It passes over one filled level for every 20 anions, and up to as many empty ones that are spread over fewer than ten atoms. Our DFT code is version 0.2.0, and VASP is version 6.6.1, in our patched build r10. PET-MAD gives forces in two ways, as the gradient of its energy and by a quicker direct prediction, which needn't agree with it. This cell was quenched with the gradient, and the glasses in the method's own check against measurements with the direct forces. The optical permittivity is from r²SCAN in VASP.", "check_against_measurements": {"summary": "Barriers for holes were compared with 18 photoemission values from three groups, mostly of simple oxides on GaN. A change of insulator within one group's values was 0.63 eV off, against 1.03 eV for predicting no change, but among the metal oxides alone it was hardly better than predicting no change. Barriers for electrons failed the same check (1.6 eV off, no better than no change), and oxynitrides, the interface's own dipole and the other properties are unchecked.", "properties": {"barrier for holes": {"bar": "missed, with an error in a change of 0.63 eV, where 0.5 was allowed and predicting no change gives 1.03", "least_change_taken_as_resolved": "0.65 eV"}}, "failed": {"barrier for electrons": "an error in a change of 1.63 eV, against a bar of 0.50 and 1.60 for predicting no change"}}, "known_limit": "Against 12 measured cases on GaN and SiC, ten of this method's conduction edges were within about 0.8 eV, as often high as low. MgO's was about 3 eV too low, and that of an oxide of Al and Ti 1.5 eV too high. So a change in the barrier for electrons between insulators was no better than predicting none.", "caveats": ["By our own rule, a cell is partly crystallised if its cations' strongest Bragg peak is over half a perfect crystal's. Glassy ones have 0.15 to 0.4 of it, and some lie between.", "The hybrid's gaps of these glasses can miss those of real films by about 2 eV either way. Silica's is 9.9 eV against a measured 8.9 (Afanas'ev and Stesmans, 2000), and MgO's barriers on GaN are 2.3 eV for holes and 0.1 for electrons, against a measured 1.2 and 2.8 (Supardan and colleagues, 2019)."], "quench_ps": 13.8, "partly_crystallised": false, "density_g_cm3": 4.033, "optical_permittivity_zz": 4.254, "gap_ev": {"r2scan": 4.257, "hse06": 5.375, "dielectric_dependent_pbe0": 5.993, "dielectric_dependent_pbe0_with_vibrations": 5.891}, "cations": {"Sc": {"anions_around": 5.75, "median_bond_angstrom": 2.099}, "Zr": {"anions_around": 6.25, "median_bond_angstrom": 2.115}}, "largest_force_left_ev_angstrom": 0.02, "structure_from_learned_potential": {"lattice_angstrom": [[10.966, 0.0, 0.0], [0.0, 10.966, 0.0], [0.0, 0.0, 10.966]], "sites_fractional": [["Sc", 0.5307, 0.169, 0.9629], ["O", 0.9913, 0.9693, 0.624], ["O", 0.4853, 0.2472, 0.1233], ["Sc", 0.6939, 0.2028, 0.7294], ["Zr", 0.0754, 0.1519, 0.2928], ["O", 0.6649, 0.4828, 0.0824], ["O", 0.5505, 0.8581, 0.5967], ["Zr", 0.5517, 0.6519, 0.4172], ["O", 0.6367, 0.5455, 0.8156], ["O", 0.4151, 0.7671, 0.8069], ["O", 0.2973, 0.9777, 0.7285], ["Zr", 0.2566, 0.1721, 0.8208], ["O", 0.6476, 0.5829, 0.5642], ["O", 0.1497, 0.318, 0.3639], ["Sc", 0.3073, 0.2846, 0.0685], ["Sc", 0.5063, 0.4168, 0.7963], ["Zr", 0.9947, 0.0127, 0.8231], ["O", 0.3162, 0.4104, 0.5092], ["Sc", 0.5928, 0.3772, 0.2264], ["Sc", 0.2357, 0.8096, 0.8199], ["O", 0.5598, 0.7231, 0.0831], ["Sc", 0.167, 0.2923, 0.545], ["Sc", 0.5821, 0.8965, 0.1715], ["O", 0.1029, 0.9812, 0.2013], ["O", 0.9967, 0.7694, 0.0793], ["O", 0.0371, 0.8355, 0.8292], ["O", 0.4198, 0.5575, 0.9554], ["Sc", 0.7336, 0.412, 0.5398], ["O", 0.3978, 0.292, 0.8859], ["O", 0.1085, 0.565, 0.0235], ["O", 0.1273, 0.5387, 0.3301], ["O", 0.2989, 0.4468, 0.1346], ["Sc", 0.4859, 0.9189, 0.7464], ["Sc", 0.6156, 0.954, 0.4545], ["O", 0.1715, 0.3263, 0.8994], ["Zr", 0.243, 0.9831, 0.0803], ["O", 0.9258, 0.2398, 0.4197], ["O", 0.6456, 0.2981, 0.8786], ["Sc", 0.3291, 0.8087, 0.3453], ["Sc", 0.7632, 0.4542, 0.9197], ["O", 0.9732, 0.8014, 0.3513], ["Sc", 0.7234, 0.9713, 0.8969], ["Sc", 0.4514, 0.275, 0.5147], ["Sc", 0.706, 0.7444, 0.6382], ["Zr", 0.002, 0.6689, 0.9208], ["O", 0.8237, 0.0703, 0.7668], ["Sc", 0.9265, 0.9091, 0.1716], ["O", 0.3546, 0.0931, 0.9678], ["O", 0.1044, 0.4272, 0.6461], ["Sc", 0.9893, 0.419, 0.322], ["Sc", 0.2901, 0.4423, 0.3247], ["Sc", 0.8437, 0.6685, 0.3976], ["Sc", 0.4057, 0.6091, 0.1298], ["O", 0.3849, 0.9531, 0.2021], ["O", 0.0663, 0.1783, 0.7236], ["O", 0.1663, 0.6375, 0.8063], ["O", 0.7575, 0.8253, 0.1833], ["O", 0.5786, 0.3262, 0.64], ["O", 0.4715, 0.5335, 0.2845], ["O", 0.1336, 0.0683, 0.93], ["O", 0.6119, 0.0476, 0.2918], ["O", 0.2717, 0.706, 0.2129], ["O", 0.6942, 0.5887, 0.3138], ["O", 0.6599, 0.3268, 0.4014], ["O", 0.4278, 0.2977, 0.3376], ["O", 0.7365, 0.2625, 0.1785], ["O", 0.6124, 0.0122, 0.0315], ["Sc", 0.2713, 0.5655, 0.5999], ["O", 0.8949, 0.0798, 0.2419], ["O", 0.8888, 0.3116, 0.9357], ["Zr", 0.0426, 0.8315, 0.5171], ["Zr", 0.7495, 0.6403, 0.1388], ["O", 0.9103, 0.5778, 0.2299], ["O", 0.5798, 0.0703, 0.7996], ["O", 0.7433, 0.0821, 0.5134], ["O", 0.5137, 0.8152, 0.337], ["O", 0.2515, 0.8303, 0.9907], ["O", 0.3554, 0.4943, 0.7376], ["O", 0.7122, 0.7903, 0.4556], ["O", 0.8863, 0.0095, 0.9901], ["O", 0.8219, 0.6307, 0.9709], ["O", 0.8923, 0.5008, 0.4777], ["Sc", 0.0049, 0.3424, 0.8007], ["Sc", 0.5479, 0.6815, 0.8991], ["O", 0.888, 0.7233, 0.592], ["O", 0.3719, 0.6632, 0.4726], ["O", 0.0059, 0.2868, 0.1811], ["O", 0.2517, 0.1633, 0.1939], ["Sc", 0.9152, 0.137, 0.5768], ["O", 0.9299, 0.5209, 0.7987], ["Sc", 0.4346, 0.1265, 0.2702], ["Sc", 0.2771, 0.0357, 0.5508], ["Sc", 0.8757, 0.2031, 0.0845], ["Sc", 0.9864, 0.5661, 0.6286], ["O", 0.4348, 0.081, 0.4642], ["O", 0.8374, 0.3008, 0.6574], ["O", 0.6607, 0.8205, 0.8141], ["O", 0.1224, 0.6782, 0.5731], ["Sc", 0.0912, 0.6496, 0.1883], ["O", 0.3088, 0.2074, 0.6374], ["O", 0.1284, 0.1156, 0.475], ["Sc", 0.7603, 0.1717, 0.3398], ["Sc", 0.252, 0.5045, 0.8982], ["O", 0.2172, 0.8846, 0.4667]]}, "structure_after_r2scan": {"lattice_angstrom": [[10.859, -0.022, 0.158], [-0.022, 10.88, -0.004], [0.158, -0.004, 11.128]], "sites_fractional": [["Sc", 0.5331, 0.1716, 0.965], ["O", 0.998, 0.97, 0.6268], ["O", 0.4854, 0.2494, 0.1234], ["Sc", 0.6955, 0.2094, 0.7324], ["Zr", 0.077, 0.1525, 0.2946], ["O", 0.6656, 0.4843, 0.082], ["O", 0.5435, 0.8594, 0.5994], ["Zr", 0.5471, 0.649, 0.4145], ["O", 0.6436, 0.5533, 0.8073], ["O", 0.4194, 0.7732, 0.821], ["O", 0.2991, 0.9788, 0.7307], ["Zr", 0.2628, 0.1733, 0.8211], ["O", 0.6352, 0.5755, 0.5599], ["O", 0.1492, 0.3205, 0.3678], ["Sc", 0.306, 0.2883, 0.0689], ["Sc", 0.5087, 0.4231, 0.7951], ["Zr", 0.9976, 0.0194, 0.8231], ["O", 0.3176, 0.4098, 0.5098], ["Sc", 0.594, 0.3757, 0.2276], ["Sc", 0.2375, 0.8145, 0.8248], ["O", 0.5638, 0.7249, 0.0836], ["Sc", 0.1696, 0.2915, 0.5467], ["Sc", 0.5832, 0.8976, 0.1713], ["O", 0.1076, 0.9758, 0.2098], ["O", 0.992, 0.765, 0.0832], ["O", 0.036, 0.8386, 0.8305], ["O", 0.4277, 0.5548, 0.9523], ["Sc", 0.7268, 0.4079, 0.5362], ["O", 0.4003, 0.2941, 0.8879], ["O", 0.1068, 0.5627, 0.0148], ["O", 0.1255, 0.5419, 0.3266], ["O", 0.2961, 0.4495, 0.1373], ["Sc", 0.4879, 0.9235, 0.7511], ["Sc", 0.6094, 0.9496, 0.4525], ["O", 0.1743, 0.3304, 0.8985], ["Zr", 0.2437, 0.9838, 0.0806], ["O", 0.9231, 0.2367, 0.4161], ["O", 0.6467, 0.3062, 0.8779], ["Sc", 0.3246, 0.8072, 0.3411], ["Sc", 0.7647, 0.4586, 0.9177], ["O", 0.9672, 0.8062, 0.3573], ["Sc", 0.7263, 0.9756, 0.8927], ["Sc", 0.4555, 0.2735, 0.5099], ["Sc", 0.6942, 0.7369, 0.638], ["Zr", 0.0011, 0.6731, 0.9188], ["O", 0.8275, 0.0767, 0.7604], ["Sc", 0.9309, 0.9006, 0.1911], ["O", 0.3599, 0.0904, 0.9656], ["O", 0.1047, 0.4293, 0.6457], ["Sc", 0.9891, 0.4175, 0.3223], ["Sc", 0.2907, 0.449, 0.3293], ["Sc", 0.8399, 0.6665, 0.3966], ["Sc", 0.4124, 0.6046, 0.1272], ["O", 0.386, 0.9515, 0.1984], ["O", 0.0727, 0.1819, 0.7266], ["O", 0.1726, 0.6419, 0.8038], ["O", 0.7569, 0.822, 0.1957], ["O", 0.5772, 0.3234, 0.6416], ["O", 0.4713, 0.5313, 0.2814], ["O", 0.1368, 0.0706, 0.9312], ["O", 0.6112, 0.0474, 0.2913], ["O", 0.2764, 0.7029, 0.2079], ["O", 0.6931, 0.582, 0.3128], ["O", 0.6494, 0.3181, 0.4049], ["O", 0.4244, 0.2972, 0.3363], ["O", 0.7414, 0.2648, 0.1828], ["O", 0.616, 0.0132, 0.0313], ["Sc", 0.2652, 0.5635, 0.6042], ["O", 0.8971, 0.0783, 0.2382], ["O", 0.8891, 0.3133, 0.9371], ["Zr", 0.0383, 0.8283, 0.5217], ["Zr", 0.7552, 0.6398, 0.1404], ["O", 0.9121, 0.5757, 0.229], ["O", 0.5837, 0.0742, 0.8036], ["O", 0.7461, 0.0722, 0.5076], ["O", 0.5102, 0.8155, 0.3377], ["O", 0.2391, 0.8286, 0.9952], ["O", 0.3568, 0.4946, 0.7357], ["O", 0.7028, 0.7822, 0.4564], ["O", 0.886, 0.0205, 0.9814], ["O", 0.8168, 0.639, 0.9679], ["O", 0.888, 0.4986, 0.4739], ["Sc", 0.0127, 0.3453, 0.8063], ["Sc", 0.5577, 0.6869, 0.9025], ["O", 0.8779, 0.7193, 0.5911], ["O", 0.3627, 0.6572, 0.4652], ["O", 0.0124, 0.2864, 0.1811], ["O", 0.252, 0.1627, 0.192], ["Sc", 0.9118, 0.1337, 0.5745], ["O", 0.931, 0.5222, 0.8022], ["Sc", 0.4321, 0.1262, 0.2694], ["Sc", 0.2746, 0.0325, 0.5536], ["Sc", 0.8818, 0.2026, 0.0846], ["Sc", 0.9752, 0.5597, 0.6266], ["O", 0.4319, 0.0782, 0.4605], ["O", 0.8371, 0.3035, 0.65], ["O", 0.6633, 0.8248, 0.809], ["O", 0.113, 0.672, 0.5742], ["Sc", 0.0975, 0.6418, 0.1777], ["O", 0.3119, 0.2057, 0.6372], ["O", 0.1288, 0.1162, 0.4748], ["Sc", 0.7599, 0.1673, 0.3387], ["Sc", 0.2564, 0.5092, 0.8959], ["O", 0.2151, 0.8808, 0.4697]]}, "run_times": ["r²SCAN and HSE06 on the channel's crystal in our DFT code (4 atoms): 11 s on 16 vCPUs (Intel Xeon).", "melt and quench of the insulator on the channel with PET-MAD, 10 runs (281 atoms): 727 to 2,314 s each on 16 vCPUs (AMD EPYC, Intel Xeon).", "r²SCAN relaxation of the stack in our DFT code, 10 runs (371 atoms): 341 to 900 s each on 16 vCPUs (AMD EPYC, Intel Xeon).", "melt, quench and vibrations of the glass with PET-MAD, on its energy's gradient, 6 runs (104 atoms): 3,271 to 3,430 s each on 4 vCPUs (AMD EPYC).", "r²SCAN relaxation of the glass in our DFT code, 6 runs (104 atoms): 71 to 165 s each on 16 vCPUs (AMD EPYC, Intel Xeon).", "levels of the glass in our DFT code, once with HSE06 and twice with dielectric-dependent PBE0, 6 runs (104 atoms): 218 to 514 s each on 16 vCPUs (AMD EPYC, Intel Xeon)."]}